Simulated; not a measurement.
{"formula": "MgPdF6", "space_group": "R-3", "property": "elastic stiffness", "method": {"name": "r²SCAN, from the stresses under strains of about 1% with the atoms relaxed, at 0 K", "program": "dft", "known_error": "In our tests of r²SCAN on semiconductors and insulators without moments, the bulk modulus was typically 6% from the measured one (167 crystals), and the shear modulus 4%, mostly too high (57)."}, "notes": ["The constants are the independent ones, in Voigt's notation, with x along a and y in the plane of a and b.", "The first three moduli are a polycrystal's, as Hill's means of Reuss's and Voigt's bounds, and they give the sound speeds and the Debye temperature. The hydrostatic bulk modulus is a single crystal's, in the limit of zero pressure. The minimum conductivity is Cahill's estimate of what vibrations alone would carry in the same solid fully disordered, at high temperature, and isn't the crystal's.", "An elastically stable crystal can still have unstable vibrations.", "The remaining notes are on the crystal's structure and ground state.", "In our tests on compounds of Rh, Ir, Pd, Pt or Au with oxygen or a halogen, the gap in r²SCAN was typically 30 to 50% narrower than HSE06's, which may itself be too wide."], "caution": "Some of these results are doubtful; see the notes after them.", "values": {"bulk_modulus_GPa": 38.8, "shear_modulus_GPa": 32.8, "young_modulus_GPa": 76.9, "poisson_ratio": 0.17, "elastically_stable": true, "elastic_constants_GPa": {"C11": 70.0, "C12": 0.5, "C13": 35.5, "C33": 98.9, "C44": 53.3, "C14": -23.0, "C15": -1.7}, "density_g_per_cm3": 4.23, "hydrostatic_bulk_modulus_GPa": 35.3, "bulk_modulus_bounds_GPa": [35.3, 42.4], "shear_modulus_bounds_GPa": [26.2, 39.4], "universal_anisotropy_index": 2.7, "bulk_over_shear_modulus": 1.18, "young_moduli_along_x_y_z_GPa": [47.2, 47.2, 63.1], "linear_compressibilities_along_x_y_z_per_TPa": [14.2, 14.2, -0.11], "longitudinal_sound_speed_km_per_s": 4.42, "transverse_sound_speed_km_per_s": 2.78, "mean_sound_speed_km_per_s": 3.06, "debye_temperature_K": 399, "minimum_lattice_thermal_conductivity_W_per_m_K": 1.1}, "measured": ["Measured: density 4.21 g/cm³ (LiSbF6 type, X-ray)."], "structure": {"cell": {"a": 4.954, "c": 13.546}, "sites": [["Mg", "3a", 0, 0, 0], ["Pd", "3b", 0, 0, 0.5], ["F", "18f", 0.009, 0.3635, 0.2488]], "relaxed_in": "r²SCAN", "starting_structure": "a measured one from the Crystallography Open Database"}, "ground_state": {"method": "r²SCAN", "program": "dft", "energy_above_hull_meV_per_atom": 0, "magnetic_order": "none"}, "notes_on_the_results": {"notes": ["The crystal is so anisotropic that its polycrystal's shear modulus, and what follows from that, is only a rough guide."]}, "run_times": {"this_property": ["r²SCAN relaxation in a fixed cell for the elastic constants, 4 runs (8 atoms, 6×6×6 k-mesh): from 23 s to 58 s (both of those: 5 steps) on 16 vCPUs, summing to 2.3 min.", "r²SCAN relaxation in a fixed cell for the elastic constants (8 atoms, 6×6×6 k-mesh, 2 steps): 21 s on 4 vCPUs (AMD EPYC).", "Together these used 38 vCPU-minutes."]}}